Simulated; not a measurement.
{"formula": "Ga2SiS", "space_group": "I-42d", "property": "Seebeck coefficient against doping and temperature", "of": {"carriers": "electrons"}, "method": {"name": "Boltzmann equation at a constant relaxation time, on HSE06's bands with spin–orbit coupling, as our own script fitted them to its levels and r²SCAN's", "program": "The DFT code and BoltzTraP2 26.3.1", "known_error": "In our only tests with gaps over 1 eV in r²SCAN, on three oxides and TiCoSb, whose gaps reach 2.2 eV, it fell short of all 14 measured coefficients, typically by a third."}, "notes": ["BoltzTraP2 interpolated the bands from 471 k-points that symmetry leaves distinct, and misses further points near the edges by about 1 meV.", "Each mass is that of one parabolic band with as many electrons and the same conductivity or Seebeck coefficient.", "The values without an axis are for grains of all orientations side by side.", "While one sign of carrier conducts, the coefficient depends on how the relaxation time changes with energy, and not on its length. The second set of values has scattering in proportion to the density of states, which in doped crystals missed measurements by more, nearly always falling short, and sometimes had the wrong sign.", "Doping only moves the Fermi level in the static crystal's bands, which is crude at 10²¹ per cm³. Phonon drag and polarons are left out, and whether the crystal can be so doped or so heated isn't calculated.", "The remaining notes are on the crystal's structure and ground state.", "The gap in r²SCAN is typically 20 to 30% too narrow, by our tests."], "caution": "Some of these results are doubtful; see the notes after them.", "structure": {"cell": {"a": 5.536, "c": 11.236}, "sites": [["Ga", "8d", 0.2392, 0.25, 0.125], ["Si", "4a", 0, 0, 0], ["S", "4b", 0, 0, 0.5]], "relaxed_in": "r²SCAN", "starting_structure": "a calculated one from the Alexandria database"}, "values": {"net_doping_per_cm3": [1e+18, 1e+19, 1e+20, 1e+21], "seebeck_coefficient_microvolt_per_K": {"300 K": [-539, -344, -165, -52], "600 K": [-640, -443, -251, -102], "900 K": [-702, -504, -310, -142]}, "seebeck_coefficient_with_scattering_by_density_of_states_microvolt_per_K": {"300 K": [-460, -270, -121, -17], "600 K": [-573, -376, -191, -44], "900 K": [-629, -431, -238, -74]}, "seebeck_coefficient_by_axis_microvolt_per_K": {"a": {"300 K": [-540, -345, -166, -55], "600 K": [-643, -446, -254, -106], "900 K": [-707, -509, -315, -147]}, "c": {"300 K": [-537, -342, -164, -48], "600 K": [-636, -438, -246, -95], "900 K": [-694, -496, -301, -132]}}, "conductivity_over_relaxation_time_1e18_per_ohm_m_s": {"300 K": [0.064, 0.64, 6.4, 64], "600 K": [0.064, 0.64, 6.5, 63], "900 K": [0.063, 0.63, 6.3, 61]}, "conductivity_over_relaxation_time_by_axis_1e18_per_ohm_m_s": {"a": {"300 K": [0.057, 0.57, 5.7, 60], "600 K": [0.058, 0.58, 5.9, 59], "900 K": [0.058, 0.58, 5.8, 58]}, "c": {"300 K": [0.078, 0.77, 7.7, 73], "600 K": [0.077, 0.77, 7.6, 70], "900 K": [0.073, 0.73, 7.3, 66]}}, "fermi_level_above_the_conduction_band_bottom_eV": {"300 K": [-0.09, -0.03, 0.05, 0.24], "600 K": [-0.24, -0.12, 0.01, 0.23], "900 K": [-0.42, -0.24, -0.05, 0.2]}, "conductivity_mass_in_electron_masses": {"300 K": [0.44, 0.44, 0.44, 0.44], "600 K": [0.44, 0.44, 0.44, 0.45], "900 K": [0.45, 0.45, 0.45, 0.47]}, "seebeck_mass_in_electron_masses": {"300 K": [1.4, 1.4, 1.5, 1.8], "600 K": [1.6, 1.6, 1.6, 1.8], "900 K": [1.7, 1.7, 1.7, 1.9]}, "highest_power_factor_over_relaxation_time_1e10_W_per_m_K2_s": {"300 K": 18, "600 K": 65, "900 K": 120}, "doping_at_that_power_factor_per_cm3": {"300 K": 2e+20, "600 K": 1e+21, "900 K": 1e+21}, "seebeck_coefficient_at_that_power_factor_microvolt_per_K": {"300 K": -122, "600 K": -102, "900 K": -142}, "gap_of_these_bands_eV": 2.07}, "ground_state": {"method": "r²SCAN", "program": "dft", "energy_above_hull_meV_per_atom": 51, "magnetic_order": "none"}, "notes_on_the_results": {"notes": ["The bands are r²SCAN's, corrected by a fit to HSE06's own levels at 70 k-points. Near the edges the fit misses a point that is left out of it by about 3 meV, on average.", "The bands have a gap of 2.07 eV, against a gap of 1.66 eV in r²SCAN with spin–orbit coupling.", "Within 0.3 eV of their bottom, the conduction bands have minima at a point near k = (0, 0, 0.92) (2 valleys), at a point near k = (0.49, 0.47, 0.01) (2 valleys, in one spin–orbit branch, 0.01 eV higher), at the zone-boundary point k = (0.5, 0.5, 0) (2 valleys, in one spin–orbit branch, 0.02 eV higher), at the zone-boundary point k = (0.5, 0.5, 0) (2 valleys, 0.04 eV higher) and further off at other points. Here k is in the reciprocal axes of the conventional cell. Valleys with a barrier of under 15 meV between them count as one. Where the coupling parts the spins, a valley that is named for a point may lie beside it.", "The highest power factor is sought among the dopings of 10¹⁷ to 10²¹ per cm³ that give the coefficient the carriers' own sign, and leave the Fermi level within 0.5 eV of the gap. At 600 and 900 K it is still rising at one of those limits."]}, "run_times": {"this_property": ["r²SCAN+SOC single point with band energies, 5 runs (8 atoms, 75 k-points): from 9 s (bands at 30 k-points) to 28 s (bands at 147 k-points) on 16 vCPUs (AMD EPYC), summing to 1.7 min.", "r²SCAN+SOC single point with band energies, 4 runs (8 atoms, 75 k-points): from 11 s (bands at 7 k-points) to 17 s (bands at 6 k-points) on 4 vCPUs (AMD EPYC), summing to 58 s.", "Gaussian-process model of a hybrid's correction to the bands, 4 runs: 2 to 4 s each on 4 vCPUs (AMD EPYC), summing to 11 s.", "HSE06+SOC single point with band energies, 3 runs (8 atoms, 32 k-points, light settings): from 91 s (bands at 19 k-points) to 1.8 min (bands at 24 k-points) on 16 vCPUs (AMD EPYC), summing to 4.9 min.", "BoltzTraP2, band interpolation and Boltzmann transport (8 atoms, 20 bands, 471 irreducible k-points): 19 s on 4 vCPUs (AMD EPYC).", "BoltzTraP2, band interpolation and search for valleys (8 atoms, 20 bands, 471 irreducible k-points): 15 s on 4 vCPUs (AMD EPYC).", "Together these used 1.9 vCPU-hours."]}}